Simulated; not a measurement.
{"material": "amorphous Al₆₅Si₁₉B₁₆ oxynitride with 38% N", "nominal_atomic_percent": {"Al": 27.77, "B": 6.84, "N": 21.76, "O": 35.51, "Si": 8.12}, "how_its_cells_were_made": "The learned potential PET-MAD-S 1.6 cooled 6 melts of about 101 atoms (starting temperature 3300 to 4300 K) at 92 to 120 K/ps, with its pressure corrected to DFT's, to 45% of their starting temperature, and then to 300 K in a few ps. VASP, in r²SCAN+rVV10 without spin, then relaxed each glass's atoms and volume at 0 K. Springs kept the hot anions from pairing. So fast a quench leaves more disorder than a real glass has, and the composition may really crystallise or unmix.", "caution": "Some of these results are doubtful; see the notes after them.", "cell": "Number 2 of 6. One cell's values scatter about the glass's.", "atoms_in_the_cell": {"Al": 27, "B": 7, "N": 22, "O": 34, "Si": 8}, "structure": {"method": "A learned potential's quench, last relaxed in r²SCAN+rVV10 by our DFT code.", "cubic_cell_side_angstrom": 10.223, "positions_angstrom": {"Al": [[6.01, 8.7, 0.54], [2.02, 3.22, 7.65], [5.02, 2.3, 6.69], [5.94, 5.98, 1.15], [7.61, 7.17, 8.56], [7.87, 1.04, 5.65], [0.03, 6.54, 3.89], [1.48, 8.06, 6.4], [8.83, 2.09, 10.09], [6.35, 4.08, 3.97], [2.87, 2.35, 1.33], [5.14, 1.75, 3.5], [2.56, 2.97, 4.37], [2.07, 5.69, 1.43], [9.81, 1.6, 7.16], [8.63, 8.42, 2.07], [6.99, 2.61, 8.42], [4.85, 7.28, 6.75], [3.61, 9.6, 7.71], [0.51, 3.68, 2.2], [1.33, 0.34, 9.7], [0.08, 9.68, 4.4], [7.72, 3.25, 1.89], [2.66, 6.26, 8.29], [9.5, 3.7, 4.68], [7.02, 6.77, 4.13], [5.49, 3.02, 0.66]], "B": [[7.34, 5.75, 6.69], [1.38, 7.72, 9.95], [0.65, 5.34, 6.38], [9.19, 9.08, 7.13], [3.58, 7.9, 2.05], [2.16, 1.16, 6.76], [3.92, 1.08, 9.3]], "N": [[3.05, 6.68, 2.64], [9.37, 10.21, 6.15], [1.59, 0.95, 1.34], [9.46, 2.48, 1.6], [2.74, 2.38, 6.15], [4.09, 2.01, 0.07], [7.12, 2.52, 0.04], [8.93, 2.74, 8.38], [5.98, 2.97, 2.45], [1.97, 6.54, 10.0], [3.33, 1.86, 3.05], [0.26, 5.54, 2.19], [5.73, 5.78, 3.17], [5.01, 4.74, 0.2], [6.73, 1.15, 7.15], [5.59, 3.63, 7.81], [6.93, 9.0, 2.06], [1.29, 1.51, 7.98], [8.29, 5.55, 7.77], [9.7, 9.78, 2.65], [7.98, 8.89, 7.91], [10.16, 5.31, 5.23]], "O": [[5.02, 0.02, 3.7], [2.95, 7.95, 7.51], [7.18, 5.36, 5.37], [0.93, 8.87, 9.78], [8.13, 3.79, 3.6], [2.36, 10.05, 6.49], [9.73, 0.59, 10.19], [4.44, 6.17, 8.13], [2.05, 3.89, 1.33], [1.55, 0.34, 4.12], [9.03, 2.45, 5.77], [6.61, 8.36, 4.7], [3.1, 10.13, 9.39], [3.39, 4.5, 4.17], [0.53, 4.29, 7.41], [4.2, 6.79, 5.22], [9.14, 7.37, 0.7], [5.55, 2.73, 5.02], [4.64, 7.75, 1.18], [0.76, 8.01, 4.72], [6.64, 7.15, 10.05], [0.02, 8.25, 7.33], [6.54, 6.81, 7.07], [3.04, 9.14, 2.28], [9.76, 4.91, 9.88], [5.22, 9.01, 7.19], [7.77, 5.11, 1.32], [2.98, 4.37, 8.51], [4.23, 1.14, 7.92], [0.81, 3.15, 3.86], [5.98, 9.85, 9.45], [8.64, 7.16, 3.43], [1.61, 6.22, 6.79], [7.39, 0.63, 4.07]], "Si": [[6.48, 9.56, 3.6], [4.06, 5.94, 3.83], [9.33, 4.4, 8.39], [6.55, 9.82, 7.92], [9.24, 5.79, 0.99], [10.11, 0.82, 1.64], [2.48, 0.34, 2.81], [4.68, 4.64, 8.78]]}}, "density": {"method": "The volume that VASP's r²SCAN+rVV10 gave after the learned potential's quench.", "known_error": "It was 4% from the measured density (root mean square) in 45 oxide glasses and dense films.", "g_per_cm3": 2.92}, "thermal_conductivity": {"method": "Calculated by the harmonic theory of Allen and Feldman, in r²SCAN+rVV10 without spin, by our plane-wave PAW DFT code. That relaxed the cell's atoms again at its volume, to 0.003 eV/Å, and found its force constants by perturbation theory, at 500 eV and Γ. They were interpolated to 4×4×4 wavevectors, with the long-ranged forces of the Born charges. A mode's diffusivity sums its couplings to the others by the heat flux, and we gave that sum's delta function a Gaussian's standard deviation of 1.7 meV, which is four spacings of the lower half of the modes. The modes have Bose–Einstein statistics, and the structure is frozen at every temperature. Anharmonicity, the long free paths of sound waves, any electrons' heat and a film's interfaces are left out.", "known_error": "It usually reads low, and it failed its check on films. For about 55 bulk oxide glasses at room temperature, it gave a median 0.8 of the measured value, and 0.65 to 1.1 for eight in ten. About a quarter of those were measured as diffusivities, which we multiplied by our own heat capacities. For 19 oxide and nitride films the median was 0.8 too, but that range was 0.5 to 1.6, and it predicted the changes between one laboratory's films no better than assuming none. In–Zn and In–Ga–Zn oxides read 0.45 to 0.75, and no oxide of Hf or Zr could be checked. Other temperatures are nearly unchecked, and the cold values can be much lower still, as Si₃N₄'s was at 100 K.", "at_300_k_w_per_m_k": 1.28, "along_x_y_and_z_at_300_k_w_per_m_k": [1.25, 1.34, 1.25], "by_temperature_w_per_m_k": {"100 K": 0.5, "150 K": 0.79, "200 K": 1.01, "250 K": 1.16, "300 K": 1.28, "400 K": 1.43, "500 K": 1.52, "600 K": 1.57}}, "dielectric_response": {"method": "Perturbation theory in r²SCAN+rVV10 by our DFT code, on a shifted 2×2×2 mesh, with the ions' part from the harmonic modes at Γ. One soft mode can dominate that part in a cell.", "known_error": "These weren't themselves checked against measurements. In 356 oxide cells both constants were a median 2% above those of a method in VASP, whose static constant erred by about 25% against measured oxides. That one was 1.6 to 1.8 times too high for five of nine films with much La or Zr, and only 0.4 to 0.6 of the four highest measured constants, those of Nb₂O₅, SrTa₂O₆, LaLuO₃ and a bismuth borate.", "electronic_dielectric_constant": 3.24, "static_dielectric_constant": 8.55, "mean_born_charges_e": {"Al": 2.75, "B": 2.06, "N": -2.21, "O": -1.92, "Si": 3.15}}, "notes_on_the_results": {"caution": ["In this cell, as last relaxed in r²SCAN+rVV10 by our DFT code, boron has only two neighbours within 2 Å at 1 of 7 sites. The learned potential's fast quench often leaves such atoms, which a real glass needn't have. In r²SCAN+rVV10, cells with them typically have a harmonic mode at 1,800 to 2,100 cm⁻¹, which cells without them lack."]}, "run_times": ["r²SCAN+rVV10 relaxation, perturbation theory with a field and Allen–Feldman sums in our DFT code (98 atoms): 337 s on 16 vCPUs (AMD EPYC)."]}